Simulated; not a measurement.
{"formula": "RuP4", "space_group": "P-1", "property": "a U for most anions' p and metals' d shells, and the gap", "method": {"name": "ACBN0, starting from the crystal as relaxed in r²SCAN", "program": "Octopus 16.4; Quantum ESPRESSO 7.5", "run_in": "PBEsol+U by ACBN0", "as_run": ["Octopus calculated a U, less its J, for each shell below, from its own orbitals and occupations by ACBN0, self-consistently in PBEsol, without spin or spin–orbit coupling and with no atom moved."], "by_quantity": ["band gap: PBEsol with ACBN0's U's"], "in_general": "ACBN0 gives most anions' p shells and most metals' filled or filling d shells a U, from their Hartree–Fock energy, self-consistently in PBEsol without spin–orbit coupling. Its orbitals aren't orthogonalised, which can change gaps by 1 eV. A magnet starts from its ground state's order, and its orbitals' states aren't searched. On 67 crystals, four magnetic, our tests missed measured gaps by 0.5 eV on average, and by up to 2.4. Octopus calculates the U's and the bands, and Quantum ESPRESSO checks the gap with the same U's. Our own scripts read the gaps from them."}, "notes": ["Octopus calculated a U, less its J, for each shell below, from its own orbitals and occupations by ACBN0, self-consistently in PBEsol, without spin or spin–orbit coupling and with no atom moved.", "The band edges were sought on the k-mesh, and at the ground state's own edges and nearest valleys."], "values": {"band_gap_by_ACBN0_in_eV": 1.42, "mean_U_of_the_most_electronegative_anion's_p_shell_by_ACBN0_in_eV": 5.0}, "structure": {"cell": {"a": 4.732, "b": 7.17, "c": 7.548, "alpha": 111.1, "beta": 90.37, "gamma": 100.52}, "sites": [["Ru", "1a", 0, 0, 0], ["Ru", "2i", 0.0587, 0.6265, 0.3291], ["P", "2i", 0.1787, 0.1616, 0.7849], ["P", "2i", 0.2059, 0.7042, 0.8759], ["P", "2i", 0.273, 0.4272, 0.4508], ["P", "2i", 0.3409, 0.914, 0.5625], ["P", "2i", 0.3912, 0.1691, 0.2316], ["P", "2i", 0.4016, 0.6317, 0.0993]], "relaxed_in": "r²SCAN", "starting_structure": "a measured one from the Crystallography Open Database"}, "notes_on_the_results": {"notes": ["Hubbard U: Ru1 4d 2.46, Ru2 4d 2.17, P1 3p 4.38, P2 3p 4.56, P3 3p 4.66, P4 3p 5.50, P5 3p 5.42 and P6 3p 5.36 eV. No other shell gets one. A state counts towards a U by its share on that shell, so the U is smaller, often by half, where the shell's band mixes with another.", "Band gap: those U's give 1.42 eV (Quantum ESPRESSO, which checks it, gives 1.41 eV). It is indirect, and the least direct one is 1.61 eV. In plain PBEsol, on the same structure, the gap is 1.03 eV."]}, "run_times": {"this_calculation": ["Octopus, PBEsol ACBN0 self-consistent DFT+U ground state with a second run without U (15 atoms, 16 k-points, 28×42×44 real-space grid): 15 min on 16 vCPUs (AMD EPYC)."]}}